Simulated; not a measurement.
{"formula": "GaN", "crystal": "GaN", "space_group": "P6_3mc", "property": "how much a point defect lowers the lattice thermal conductivity", "of": {"defect": "a vacancy on N's site", "site": "2b (0.3333, 0.6667, 0.3768)", "charge": 1, "unpaired_electrons": 0, "masses_amu": {"N": 14.0}, "1e20_per_cm3_as_percent_of_the_atoms": 0.11}, "series": ["Defects on N's site in GaN, at a charge of +1, as scatterers of heat", "A vacancy on N's site in GaN, at each charge, as a scatterer of heat", "A vacancy on N's site in different crystals, at a charge of +1, as a scatterer of heat"], "method": {"programs": "VASP 6.6.1 for the forces, phono3py 4.13 for three-phonon scattering and the Boltzmann equation, FourPhonon 1.3 for four-phonon scattering, and our own scripts for the sum over the three lowest branches, isotope scattering (by Tamura's formula), relaxations, force constants and T-matrix", "steps": ["The defect was relaxed in r²SCAN from only 3 starting structures, which ended within 0.01 eV of each other, and the lowest was kept, so a lower structure may have been missed. Its charge and spin were chosen to give a closed shell, and we haven't checked that this charge is the stable one at any Fermi level.", "It was relaxed in r²SCAN in supercells of 72 and 192 sites, and from r²SCAN's structure in HSE06 and in PBEsol in 72, each at that method's own lattice constants, in a uniform background charge. Since one k-point can distort a defect in the small supercell, r²SCAN relaxed it there with 3 symmetric ones, and the force that one alone then leaves was taken out of the other two methods' relaxations. Its distances and stretching constants are given for the large supercell in r²SCAN, and for the small one in the other two.", "In each of those, force constants were calculated for the first neighbours of the vacant site, and for any far-moved or spin-bearing atoms and their neighbours, by moves of ±0.02 Å, with symmetry used for equivalent atoms. In r²SCAN's small supercell that was done for the nearest 17 atoms, out to about the second neighbours, and every method takes the outer ones' part from there. HSE06 and PBEsol take the change from the small supercell to the large one from r²SCAN. Further out, to about 9 Å, the change in the force constants comes from the defect's strain and the pure crystal's third-order constants.", "Each phonon's rate of scattering is the T-matrix's, which holds to all orders for one defect in an endless crystal (after Mingo and others, 2010). It's averaged over the defect's orientations, multiplied by the concentration, and added to the phonon's other rates. A rate that is given for a frequency is a weighted mean over the phonons within about 12% of it, each scaled to it as the fourth power (or within about 20% and as the square, for the pure crystal's). So near a sharp resonance it can be far from the rate at that very frequency. Mass and bonds interfere, so their separate parts don't add up to the whole. A resonance here is a frequency at which one scattering channel's phase shift rises through an odd multiple of π/2, where that channel scatters as strongly as it can. It may be sharp or very broad, and is counted only if the shift goes on by at least 0.1π before it falls back. The shifts are found with the crystal's spectrum smoothed over about 0.2% of its highest frequency, so a resonance that needs a sharper feature of that spectrum, such as a flat band's edge, isn't counted. In 200 tests on coarser grids of frequencies and wavevectors, 96% gave the same result within 3%. In the others the lowest resonance moved by up to 60%, or was found on only one grid.", "The pure crystal was relaxed in each method, at 0 K and with no thermal expansion. HSE06's was relaxed in r²SCAN with the hybrid's change in the forces and stress added, as found in a supercell of 72 atoms.", "Its harmonic force constants come from moving each atom by ±0.02 Å, in r²SCAN in a supercell of 192 atoms. HSE06's and PBEsol's are those, plus the method's own difference from r²SCAN in 72 atoms. Each supercell has one k-point, away from Γ, and a cutoff of 420 eV. The dipoles' long-range part has VASP's Born charges in PBEsol, and the electronic permittivity in r²SCAN from our DFT code. It's multiplied by 1.05 in HSE06 and 0.91 in PBEsol, as fitted to their distant force constants.", "Its third- and fourth-order constants were fitted to the forces in small, randomly shaken supercells, in r²SCAN and in PBEsol. HSE06 has no fit of its own. It takes r²SCAN's, with the third order multiplied by 0.99, the ratio of the two methods' cubic forces in one shaken supercell.", "The conductivity is the lattice's alone, with three-phonon, four-phonon and natural isotope scattering, and is a mean over directions unless one is named. Relaxation times were summed over a mesh of 10,935 wavevectors, except in the three lowest branches, which our own script summed over 6,000 distinct ones that crowd towards Γ. There the three- and four-phonon rates are interpolated, with the three-phonon ones near Γ calculated on meshes two and four times as fine. For longer waves than were calculated, both are taken to fall as the square of the frequency. What the full solution of the Boltzmann equation adds to the relaxation times' result was taken from a mesh of 2,025 wavevectors, and the tunnelling between branches was added."], "known_error": "This method missed our pass mark against measurements at 300 K. For 11 impurities that give few free carriers, r²SCAN's added thermal resistivity is typically off by a factor of 1.6, either way, where the mark was 1.5. The worst three are off by 2.5 to 3, and the conductivity itself typically by 22%. Of 21 pairs of their samples that differ clearly, 15 are in the right order. A twelfth impurity gave no result. It's much worse for dopants that give free carriers. For five in Si, 3C-SiC and GaN, the measured added resistivity is typically four times r²SCAN's, and can be far more, probably because the carriers' own scattering is left out. So these values aren't those of a crystal with that many free carriers. The change in the force constants is cut off beyond the nearest atoms, in every method alike. Against r²SCAN's own forces for a frozen sound wave, on ten dopants, that put the bonds' part of the scattering off by about 10% in the middle of the acoustic band, and by a typical factor of 1.5 (2.7 at worst) at the lowest frequencies tested, either way. Against published calculations of 12 defects, r²SCAN's added resistivity is within 40% for nine. For three shallow dopants it's about two to four times smaller than theirs, which we haven't explained."}, "results": {"r²SCAN": {"mean_conductivity_at_300_K_without_free_carriers_W_per_m_K": {"pure": 236, "1e17 per cm³": 235, "1e18 per cm³": 227, "1e19 per cm³": 181, "1e20 per cm³": 90.5, "1e21 per cm³": 32.5}, "defects_per_cm3_that_lower_it_by": {"a tenth": 2.9e+18, "half": 4.9e+19}, "with_1e20_defects_per_cm3": {"fall_at_300_K_percent": 62, "added_thermal_resistivity_at_300_K_m_K_per_kW": 6.8, "other_conductivities_W_per_m_K": {"across c, at 300 K": {"pure": 234, "with_defects": 90.3}, "along c, at 300 K": {"pure": 241, "with_defects": 90.9}, "at 200 K": {"pure": 388, "with_defects": 126}, "at 400 K": {"pure": 169, "with_defects": 72.8}, "at 600 K": {"pure": 106, "with_defects": 53.9}, "with boundaries that limit free paths to 20 nm, at 300 K": {"pure": 21.3, "with_defects": 16.0}, "with boundaries that limit free paths to 100 nm, at 300 K": {"pure": 61.5, "with_defects": 31.7}, "with boundaries that limit free paths to 1000 nm, at 300 K": {"pure": 147, "with_defects": 51.5}}, "below_which_half_of_the_heat_is_carried_by_relaxation_times_at_300_K": {"frequency_THz": {"pure": 3.5}, "free_path_nm": {"pure": 350}}, "mean_scattering_rates_of_phonons_at_300_K_per_ns": {"1 THz": {"by_the_defects": 0.16, "in_the_pure_crystal": 1.3}, "1.5 THz": {"by_the_defects": 1.2, "in_the_pure_crystal": 2.2}, "2 THz": {"by_the_defects": 9.2, "in_the_pure_crystal": 3.9}, "3 THz": {"by_the_defects": 160, "in_the_pure_crystal": 12}, "4 THz": {"by_the_defects": 42, "in_the_pure_crystal": 30}, "6 THz": {"by_the_defects": 65, "in_the_pure_crystal": 27}}}, "lowest_resonance": {"frequency_THz": 2.5}, "the_neighbours_of_the_empty_site": [{"to": "3 Ga", "distance_Å": 1.96}, {"to": "1 Ga", "distance_Å": 2.0}], "N's_neighbours_in_the_pure_crystal": [{"to": "4 Ga", "distance_Å": 1.95, "stretching_constant_eV_per_Å2": 8.2}]}, "HSE06": {"mean_conductivity_at_300_K_without_free_carriers_W_per_m_K": {"pure": 234, "1e17 per cm³": 234, "1e18 per cm³": 226, "1e19 per cm³": 184, "1e20 per cm³": 95.7, "1e21 per cm³": 35.8}, "defects_per_cm3_that_lower_it_by": {"a tenth": 3.3e+18, "half": 5.7e+19}, "with_1e20_defects_per_cm3": {"fall_at_300_K_percent": 59, "added_thermal_resistivity_at_300_K_m_K_per_kW": 6.2, "other_conductivities_W_per_m_K": {"across c, at 300 K": {"pure": 235, "with_defects": 96.3}, "along c, at 300 K": {"pure": 234, "with_defects": 94.4}, "at 200 K": {"pure": 390, "with_defects": 135}, "at 400 K": {"pure": 167, "with_defects": 76.2}, "at 600 K": {"pure": 104, "with_defects": 55.6}, "with boundaries that limit free paths to 20 nm, at 300 K": {"pure": 21.5, "with_defects": 16.2}, "with boundaries that limit free paths to 100 nm, at 300 K": {"pure": 60.9, "with_defects": 32.1}, "with boundaries that limit free paths to 1000 nm, at 300 K": {"pure": 144, "with_defects": 52.7}}, "below_which_half_of_the_heat_is_carried_by_relaxation_times_at_300_K": {"frequency_THz": {"pure": 3.4}, "free_path_nm": {"pure": 370}}, "mean_scattering_rates_of_phonons_at_300_K_per_ns": {"1 THz": {"by_the_defects": 0.13, "in_the_pure_crystal": 1.2}, "1.5 THz": {"by_the_defects": 0.97, "in_the_pure_crystal": 2.1}, "2 THz": {"by_the_defects": 7.2, "in_the_pure_crystal": 3.9}, "3 THz": {"by_the_defects": 180, "in_the_pure_crystal": 12}, "4 THz": {"by_the_defects": 41, "in_the_pure_crystal": 30}, "6 THz": {"by_the_defects": 64, "in_the_pure_crystal": 29}}}, "lowest_resonance": {"frequency_THz": 2.5}, "the_neighbours_of_the_empty_site": [{"to": "3 Ga", "distance_Å": 1.97}, {"to": "1 Ga", "distance_Å": 2.02}], "N's_neighbours_in_the_pure_crystal": [{"to": "3 Ga", "distance_Å": 1.94, "stretching_constant_eV_per_Å2": 8.1}, {"to": "1 Ga", "distance_Å": 1.95, "stretching_constant_eV_per_Å2": 7.6}]}, "PBEsol": {"mean_conductivity_at_300_K_without_free_carriers_W_per_m_K": {"pure": 221, "1e17 per cm³": 220, "1e18 per cm³": 213, "1e19 per cm³": 172, "1e20 per cm³": 88.1, "1e21 per cm³": 32.3}, "defects_per_cm3_that_lower_it_by": {"a tenth": 3.2e+18, "half": 5.5e+19}, "with_1e20_defects_per_cm3": {"fall_at_300_K_percent": 60, "added_thermal_resistivity_at_300_K_m_K_per_kW": 6.8, "other_conductivities_W_per_m_K": {"across c, at 300 K": {"pure": 220, "with_defects": 88.0}, "along c, at 300 K": {"pure": 223, "with_defects": 88.5}, "at 200 K": {"pure": 367, "with_defects": 124}, "at 400 K": {"pure": 157, "with_defects": 70.4}, "at 600 K": {"pure": 97.0, "with_defects": 51.4}, "with boundaries that limit free paths to 20 nm, at 300 K": {"pure": 20.6, "with_defects": 15.5}, "with boundaries that limit free paths to 100 nm, at 300 K": {"pure": 58.6, "with_defects": 30.6}, "with boundaries that limit free paths to 1000 nm, at 300 K": {"pure": 138, "with_defects": 49.8}}, "below_which_half_of_the_heat_is_carried_by_relaxation_times_at_300_K": {"frequency_THz": {"pure": 3.4}, "free_path_nm": {"pure": 350}}, "mean_scattering_rates_of_phonons_at_300_K_per_ns": {"1 THz": {"by_the_defects": 0.16, "in_the_pure_crystal": 1.3}, "1.5 THz": {"by_the_defects": 1.2, "in_the_pure_crystal": 2.4}, "2 THz": {"by_the_defects": 9.2, "in_the_pure_crystal": 4.1}, "3 THz": {"by_the_defects": 140, "in_the_pure_crystal": 13}, "4 THz": {"by_the_defects": 44, "in_the_pure_crystal": 33}, "6 THz": {"by_the_defects": 64, "in_the_pure_crystal": 29}}}, "lowest_resonance": {"frequency_THz": 2.5}, "the_neighbours_of_the_empty_site": [{"to": "3 Ga", "distance_Å": 1.96}, {"to": "1 Ga", "distance_Å": 1.99}], "N's_neighbours_in_the_pure_crystal": [{"to": "4 Ga", "distance_Å": 1.95, "stretching_constant_eV_per_Å2": 7.9}]}}, "agreement": "At 300 K, 1e20 of these defects per cm³ lower the mean conductivity by 62% in r²SCAN, 59% in HSE06 and 60% in PBEsol. So the methods agree closely on the added resistivity, whose largest value is 1.10 times the smallest. The lowest resonance is at 2.5 THz in r²SCAN, 2.5 THz in HSE06 and 2.5 THz in PBEsol.", "structure": {"host": {"cell_in_Å": {"r²SCAN": {"a": 3.189, "c": 5.193}, "HSE06": {"a": 3.184, "c": 5.18}, "PBEsol": {"a": 3.181, "c": 5.182}}, "sites_in_r²SCAN": [["Ga", "2b", 0.3333, 0.6667, 0.0], ["N", "2b", 0.3333, 0.6667, 0.3768]], "starting_structure": "a calculated one from the Materials Project"}, "nearby_atoms_in_r²SCAN_in_Å_from_the_empty_site_with_x_along_a_and_y_in_the_plane_of_a_and_b": [["Ga", -1.6, -0.92, 0.64], ["Ga", 1.6, -0.92, 0.64], ["Ga", 0.0, 1.85, 0.65], ["Ga", 0.0, 0.0, -2.0], ["N", -1.58, -0.91, 2.58], ["N", 1.58, -0.91, 2.58], ["N", 1.59, -0.92, -2.58], ["N", -1.59, 2.74, 0.0], ["N", 0.0, 1.83, 2.58], ["N", 0.0, 1.84, -2.58], ["N", 1.58, -2.75, 0.0], ["N", 3.17, 0.0, 0.0], ["N", 1.59, 2.74, 0.0], ["N", -3.17, 0.0, 0.0], ["N", -1.59, -0.92, -2.58], ["N", -1.58, -2.75, 0.0], ["Ga", 0.0, 0.0, 3.26]]}, "notes": {"on all the methods": ["These values are for this defect alone, spread at random, with no clusters or precipitates. The higher concentrations may be far more than the crystal can dissolve.", "A charged defect comes with free carriers or with other defects that balance its charge, and their own scattering is left out, as is any heat that carriers conduct. For a shallow dopant, the free carriers can scatter more than the dopant does.", "The charge's pull on the ions is included only within the supercell. In 16 tests in r²SCAN, carrying it on to 11 Å by Coulomb's law typically raised the added resistivity by about 10% (from −4 to +21%), so it's probably a little low here, unless other charges screen that pull. The rates at the lowest frequencies typically rose by half, and at most nearly threefold, while some others fell. In 56 more tests it moved the lowest resonance by over 10% in about a tenth, and at most by a factor of two.", "Spin–orbit coupling is left out.", "In r²SCAN, the added resistivity at 1e20 per cm³ changes by 1.9% without the finest mesh of wavevectors, by relaxation times, and by 0.21% if the second neighbours' own force constants come from the strain alone.", "The pure crystal's own force constants and scattering rates were calculated once beforehand, in 599 core-hours, which the runs below leave out.", "VASP prints its BRMIX warning once in a charged cell's first, rough run, since that starts from neutral atoms' density. That one is harmless."]}, "run_times": ["r²SCAN relaxation in VASP, 5 runs (71 to 191 atoms): 847 to 1,853 s each on 32 vCPUs (AMD EPYC, Intel Xeon).", "r²SCAN relaxation in VASP (71 atoms): 159 s on 16 vCPUs (AMD EPYC).", "r²SCAN force constants in VASP, 2 runs (71 atoms): 976 to 3,169 s each on 16 vCPUs (AMD EPYC, Intel Xeon).", "the change in the force constants, and the supercell's stability, 4 runs: 1 to 3 s each on 4 vCPUs (AMD EPYC).", "r²SCAN force constants in VASP, 2 runs (191 atoms): 3,505 to 5,927 s each on 32 vCPUs (AMD EPYC).", "the change in the force constants, matched between the supercells, 3 runs: 1 to 2 s each on 4 vCPUs (Intel Xeon).", "the T-matrix, and the Boltzmann equation in phono3py, 3 runs: 182 to 208 s each on 16 vCPUs (AMD EPYC, Intel Xeon).", "the scattering's phase shifts, for any resonances, 3 runs: 75 to 78 s each on 16 vCPUs (AMD EPYC, Intel Xeon).", "HSE06 relaxation in VASP (71 atoms): 852 s on 32 vCPUs (AMD EPYC).", "HSE06 force constants in VASP, 2 runs (71 atoms): 1,204 to 1,393 s each on 32 vCPUs (AMD EPYC, Intel Xeon).", "PBEsol relaxation in VASP (71 atoms): 253 s on 16 vCPUs (AMD EPYC).", "PBEsol force constants in VASP (71 atoms): 545 s on 16 vCPUs (AMD EPYC)."]}